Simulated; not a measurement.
{"formula": "ScRh2Ga", "space_group": "P4/mmm", "property": "relaxed structure and formation energy", "method": {"name": "r²SCAN", "program": "dft", "known_error": "On alloys and other crystals with few anions or none in our tests, it missed measured formation enthalpies by 0.05 eV per atom and volumes by 1.5% on average. Its competing phases and elements may have used any of our builds. Put on one zero, their energies agreed within 0.13 meV per atom in nine of ten, but about one magnetic run in fifty ended in another state."}, "notes": ["A learned potential took the relaxation's first steps, and DFT finished it. No distortion of lower symmetry was looked for, except any that an order of spins or orbitals brings, so the crystal may be unstable against one.", "The hull is built from a list of measured and predicted phases of these elements, in the same method. Most of those were relaxed by a learned potential and then loosely by DFT, which in a few left the potential's cell as it was.", "In our tests the cohesive energies of 22 transition metals missed by 0.4 eV per atom on average, and a compound carries its elements' errors in proportion.", "The states at the Fermi level are averaged over about 0.1 eV.", "The formation energy is relative to hcp Sc (ferromagnetic in r²SCAN, unlike the real metal; the moments lower that metal by about 40 meV per Sc atom), fcc Rh and α-Ga."], "values": {"formation_energy_eV_per_atom": -1.013, "energy_above_hull_meV_per_atom": 24, "cohesive_energy_eV_per_atom": 5.45, "band_gap_eV": 0.0, "states_at_fermi_level_per_eV_per_atom": 0.14, "unenhanced_sommerfeld_coefficient_mJ_per_K2_per_mol_of_atoms": 0.33, "density_g_per_cm3": 9.0, "volume_Å3_per_atom": 14.78, "magnetic_order": "none", "dimensions_of_bonding": 3, "is_polar": false, "nearest_neighbours_Å": {"Rh–Ga": 2.68, "Sc–Rh": 2.68}, "neighbours": {"Sc": "8 Rh at 2.68 Å, 4 Ga at 2.99 Å and 2 Sc at 3.30 Å", "Rh": "4 Sc at 2.68 Å, 4 Ga at 2.68 Å and 4 Rh at 2.99 Å", "Ga": "8 Rh at 2.68 Å and 4 Sc at 2.99 Å"}, "shortest_distances_of_other_pairs_Å": {"Ga–Ga": 3.3}, "lowest_mixture_of_other_formulas": [{"formula": "Sc2Rh3Ga", "space_group": "P-3m1", "share_of_atoms": 0.5, "formation_energy_eV_per_atom": -1.035, "structure_is_from": "Alexandria"}, {"formula": "ScRh3Ga2", "space_group": "P-3m1", "share_of_atoms": 0.5, "formation_energy_eV_per_atom": -0.941, "structure_is_by_analogy": true}], "energy_above_that_mixture_meV_per_atom": -25}, "structure": {"cell": {"a": 4.234, "c": 3.298}, "sites": [["Sc", "1a", 0, 0, 0], ["Rh", "2e", 0, 0.5, 0.5], ["Ga", "1c", 0.5, 0.5, 0]], "relaxed_in": "r²SCAN", "before_relaxation": {"source": "a calculated one from the Open Quantum Materials Database", "space_group": "P4/mmm", "cell": {"a": 4.266, "c": 3.332}, "sites": [["Sc", "1a", 0, 0, 0], ["Rh", "2e", 0, 0.5, 0.5], ["Ga", "1c", 0.5, 0.5, 0]]}}, "notes_on_the_results": {"notes": ["The crystal lies 24 meV per atom above another structure of this formula, one from the Materials Project in space group Fm-3m. That structure has a formation energy of −1.038 eV per atom and 14.8 Å³ per atom, and is listed with 4 atoms in its primitive cell. On its own mesh of k-points, that structure's gap is zero in r²SCAN.", "No lower state came from starting with parallel spins.", "Its electrons could fill whole bands, but these overlap the next by at least 1.22 eV."]}, "run_times": {"relaxation_and_ground_state": ["The learned potential PET-MAD, first guess at the structure, which DFT may not use (4 atoms): 10 s on 4 vCPUs (AMD EPYC).", "r²SCAN single point, 4 runs (4 atoms): from 4 s (504 k-points, light settings) to 6 s (504 k-points, spin-polarised, light settings) on 4 vCPUs (AMD EPYC), summing to 21 s.", "r²SCAN relaxation (4 atoms, 576 k-points, 4 steps): 8 s on 4 vCPUs (AMD EPYC).", "r²SCAN relaxation (4 atoms, 3,388 k-points, 5 steps): 9 s on 16 vCPUs (AMD EPYC).", "r²SCAN single point with band energies (4 atoms, 768 k-points, bands at 326 k-points): 7 s on 4 vCPUs (AMD EPYC).", "Together these used 5.5 vCPU-minutes."]}}